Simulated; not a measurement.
{"formula": "DyUSe4", "space_group": "C2/m", "property": "effective masses", "method": {"name": "r²SCAN+rVV10 without spin–orbit coupling or phonons, as the bare bands' conductivity masses, averaged over each edge's carriers at 300 K", "program": "Our DFT code and BoltzTraP2 26.3.1"}, "notes": ["The layers lie in the bc plane.", "A carrier's mass is the harmonic mean over directions.", "The distance to the next band is the least at one k-point, among the states within 0.1 eV of the edge.", "Real 4f levels, which are left out, can lie within the gap, and then take the place of a band edge.", "The moments are held in their order, which a real crystal may have lost at 300 K. Another order, even of nearly the same energy, can halve or double a heavy mass.", "In reality an actinide's 5f bands are much changed by spin–orbit coupling and by correlation, which are left out, so the figures for any edge that is made of them are only a rough guide.", "The remaining notes are on the crystal's structure and ground state.", "Dy is calculated as trivalent, with its 4f electrons held in the core, so their moment and levels are left out. Its PAW file is pslibrary's, regenerated with an added f projector that was set by agreement with VASP.", "A partly filled 5f shell has several states in r²SCAN, and a calculation can end in one that is up to 0.1 eV per atom above the lowest, with another gap and another ranking of the magnetic orders.", "The ground state's moments on uranium are the spins alone, without the orbital moments that spin–orbit coupling brings. The real moments on uranium, and their order, may be quite different, or they may vanish.", "r²SCAN puts the filled 5f levels of uranium too high and the empty ones too low, so the real gap may be much wider than r²SCAN's.", "With spin–orbit coupling a gap in r²SCAN+rVV10 is usually too narrow, so it needn't be nearer the real one than the gap without.", "The ground state's values with spin–orbit coupling are our DFT code's without it, plus the changes that VASP finds in r²SCAN, since our DFT code can't add it with our PAW files that hold 4f electrons in the core.", "r²SCAN+rVV10 can choose the wrong magnetic order, or give one to a crystal that really has none."], "caution": "Some of these results are doubtful; see the notes after them.", "structure": {"cell": {"a": 12.496, "b": 4.144, "c": 7.032, "beta": 101.15}, "sites": [["Dy", "2a", 0, 0, 0], ["U", "2d", 0, 0.5, 0.5], ["Se", "4i", 0.1228, 0, 0.3871], ["Se", "4i", 0.3773, 0, 0.136]], "relaxed_in": "r²SCAN+rVV10", "starting_structure": "a calculated one from the Alexandria database"}, "values": {"electron_mass_mₑ": 7.4, "electron_masses_by_direction_mₑ": {"along b": 4.0, "at 9° from c": 9.0, "at 9° from the normal to the bc plane": 22}, "electron_mass_within_layers_mₑ": 5.5, "electron_density_of_states_mass_mₑ": 6.5, "effective_density_of_conduction_states_at_300_K_per_cm3": 4.2e+20, "distance_to_the_next_conduction_band_of_its_spin_eV": 0.03, "hole_mass_mₑ": 1.1, "hole_masses_by_direction_mₑ": {"at 5° from c": 0.55, "along b": 1.8, "at 5° from the normal to the bc plane": 2.8}, "hole_mass_within_layers_mₑ": 0.85, "hole_density_of_states_mass_mₑ": 1.9, "effective_density_of_valence_states_at_300_K_per_cm3": 6.5e+19, "distance_to_the_next_valence_band_of_its_spin_eV": 0.08}, "ground_state": {"method": "r²SCAN+rVV10", "program": "our DFT code", "energy_above_hull_meV_per_atom": 65, "magnetic_order_without_4f_moments": "antiferromagnetic"}, "notes_on_the_results": {"notes": ["The gap of these bands, 0.95 eV, is well under HSE06's, 1.69, so their edges may be other states than the real ones, or have other shapes.", "The magnetic cell is twice as large as the crystal's primitive cell. That folds the bands, so the next band can be the same one, brought from another wavevector.", "The remaining notes are on the crystal's structure and ground state.", "The ground state's band edges weren't searched for again with spin–orbit coupling, so its gap with that may be too wide."], "on_the_method": {"known_error": "We have no test on magnets or on bands as narrow as its electrons', whose masses depend strongly on the functional, and whose real carriers often hop as small polarons."}}, "run_times": {"this_property": ["Our DFT code, r²SCAN+rVV10 single point with band energies, 6 runs (12 atoms, 144 k-points, spin-polarised): from 48 s (bands at 91 k-points) to 96 s (bands at 266 k-points) on 16 vCPUs, summing to 7.1 min.", "BoltzTraP2, band interpolation and Boltzmann transport (12 atoms, 14 bands, 616 irreducible k-points): 13 s on 4 vCPUs (AMD EPYC).", "Together these used 1.9 vCPU-hours."]}}